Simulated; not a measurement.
{"material": "amorphous SiO₂/largely crystalline HfO₂ with an oxide layer of 75% Pa and 25% Nb", "family": "dipole layers between amorphous silica and largely crystalline hafnia", "design": {"dopant": "Nb", "codopant": "Pa", "share": 75}, "added_cations_1e14_per_cm2": {"Nb": 1.81, "Pa": 5.44}, "method": "Learned potentials made this structure. NEP89 quenched the two films, and PET-MAD relaxed them, and then, with every mass set to 25 u, melted the middle of the stack at 5000 K, held it at 3200 K for 4.5 ps, cooled it to 1400 K in 9 ps and then to 100 K, and relaxed it. r²SCAN at 500 eV (PAW, Γ point, dipole correction) then relaxed it for up to 12 steps, towards 0.12 eV/Å. Atoms tagged 0 stayed where the potentials put them, and those tagged 2 moved as one body. The undoped stacks' and crystalline oxides' values were calculated beforehand in the DFT code, with the same PAW files. A threshold shift is the vacuum step of a blank, which is the same stack with a layer of HfO₂, less this stack's.", "check_against_measurements": "This method missed its check: for six elements, differences between mean shifts were 0.32 V off, where 0.25 was allowed and predicting no change gives 0.44. That supports a large change's direction, and not its size. The other quantities are unchecked. No measured shift was compared for Nb. No measured shift was compared for Pa.", "limits": "There is no silicon channel, gate metal or fixed charge, and the layer was put at the interface by hand. The potentials have no explicit long-range electrostatics. PET-MAD's energies favour large dipoles more than r²SCAN's do, so it probably exaggerates differences between layers. The slab's free faces can set its gap. The melt's height is fixed by an assumed volume for each oxide, which the added thickness mostly repeats.", "note": "This is one small glass. Its step scatters from glass to glass by 0.6 to 1.2 V, depending on the layer, so only the mean of many is a prediction. A state's shares are as the DFT code divides it among the atoms, and another division would give other shares.", "zero_of_the_shifts": "The blank only adds HfO₂ to HfO₂, which should shift nothing, yet its vacuum step lies 0.26 ± 0.05 V from that of the stack with no layer, for an unknown cause. So the zero of these shifts is unsure by about that much, and those from the blank were mostly more negative than the measured ones. This layer's mean shift is negative from the blank and positive from the stack with no layer, so the calculation doesn't show which way it moves a threshold.", "threshold_shift_of_all_cells_V": {"mean": -0.155, "standard_error": 0.06, "cells": 128, "mean_from_the_stack_with_no_layer": 0.11}, "r2SCAN": {"vacuum_step_hafnia_less_silica_eV": -1.695, "slab_gap_eV": 2.886, "highest_filled_state_shares": {"O": 0.94, "Si": 0.0, "Hf": 0.05, "Pa": 0.01, "Nb": 0.0}, "lowest_empty_state_shares": {"O": 0.11, "Si": 0.0, "Hf": 0.01, "Pa": 0.87, "Nb": 0.01}, "threshold_shift_V": 0.267, "largest_force_left_eV_per_angstrom": 0.074, "dopants": {"Nb": {"effective_coordination_number": 6.25, "oxygen_bond_angstrom": 2.031, "share_of_its_oxygens_on_Si": 0.0, "share_of_its_oxygens_on_Hf": 0.93}, "Pa": {"effective_coordination_number": 5.27, "oxygen_bond_angstrom": 2.177, "share_of_its_oxygens_on_Si": 0.26, "share_of_its_oxygens_on_Hf": 0.67}}, "Si_O_Si_bridges": 41, "oxygens_on_one_Si": 14, "O_O_bonds": 0}, "structure_from_the_learned_potentials": {"cell_angstrom": [10.5, 10.5, 30.0], "elements": "O Si Si Si O O O Si O O O Si Si O Si O Si Si Si O Si O O Si O O O Si Si O O O O O Si O O Si O O Si O O O O Si O O Si O O O O Si O Si O O O Si Si O O Si O O O O O O O O O O O O O O O Hf O O O Hf O O O Hf O O Hf O Hf O O O O Hf O O O Hf O O Hf O O Hf Hf Hf O O O Hf O Hf O O O O O Hf Hf Hf Hf O O O Hf Hf O O Hf O O O Hf Hf Hf O Hf O O O Pa O Pa O O Pa Pa O O O O Pa O O O Pa O O O O O O Nb O O O O Nb", "tags": "0011110000011011100100011010011000111010011111001101010011111000110111101221211111121212122121112112222112212112212122121212211112221222112122211111111111111111111111111111", "positions_angstrom": [[3.377, 3.662, 5.997], [4.443, 4.417, 6.981], [7.214, 6.643, 9.186], [5.733, 3.329, 13.767], [2.98, 5.482, 14.962], [1.947, 7.277, 12.113], [4.053, 10.207, 8.446], [3.452, 9.07, 7.443], [10.32, 10.194, 5.811], [0.429, 7.787, 7.094], [9.6, 4.135, 7.309], [1.468, 10.465, 13.06], [4.8, 0.104, 9.813], [0.727, 4.237, 5.353], [1.594, 4.626, 14.641], [4.408, 1.654, 9.931], [0.748, 8.122, 11.412], [1.226, 7.245, 8.442], [0.24, 4.218, 8.427], [1.804, 3.781, 13.302], [5.361, 7.169, 6.925], [0.87, 9.965, 8.266], [9.397, 2.346, 5.32], [8.268, 8.413, 11.444], [0.316, 1.437, 10.209], [4.699, 8.564, 6.539], [8.198, 1.959, 10.188], [9.644, 3.925, 5.722], [10.428, 0.563, 8.941], [1.129, 9.688, 11.652], [9.036, 10.237, 9.145], [4.219, 6.012, 6.858], [7.773, 5.666, 7.953], [6.551, 6.678, 5.933], [2.809, 2.814, 12.489], [5.189, 4.204, 20.43], [10.102, 3.858, 9.872], [0.819, 9.331, 6.766], [5.318, 3.901, 10.747], [2.749, 7.837, 8.281], [1.814, 3.294, 6.2], [8.05, 7.858, 9.904], [0.104, 0.254, 13.895], [5.431, 3.724, 15.338], [2.808, 3.348, 10.933], [9.733, 6.4, 15.408], [6.019, 4.172, 6.588], [0.948, 5.666, 8.539], [7.881, 0.368, 10.07], [6.405, 0.049, 9.56], [9.992, 1.498, 7.687], [9.728, 7.922, 11.969], [1.41, 1.772, 5.79], [4.116, 3.228, 9.955], [2.364, 9.515, 6.315], [7.235, 5.285, 6.443], [8.403, 6.69, 14.55], [2.257, 1.313, 12.63], [0.671, 7.808, 9.84], [9.666, 2.528, 10.694], [5.833, 5.214, 11.51], [4.112, 3.984, 8.506], [5.928, 7.349, 8.453], [10.37, 1.303, 6.106], [6.978, 5.716, 10.487], [9.182, 2.406, 15.222], [1.483, 3.366, 7.798], [8.19, 10.107, 11.498], [4.403, 9.654, 11.071], [6.288, 4.651, 12.969], [4.717, 6.384, 11.69], [8.346, 4.826, 5.327], [1.68, 9.108, 17.31], [3.402, 5.481, 22.863], [10.4, 0.23, 22.86], [8.65, 1.682, 21.06], [6.9, 8.008, 22.672], [3.611, 1.479, 19.079], [3.174, 4.25, 18.692], [3.302, 8.367, 20.59], [0.154, 7.771, 15.592], [0.773, 0.961, 16.629], [6.85, 6.36, 18.935], [10.401, 4.007, 24.248], [8.081, 8.483, 16.46], [8.649, 2.713, 24.62], [8.58, 6.864, 20.924], [1.651, 1.344, 23.142], [6.862, 1.674, 19.208], [5.15, 7.966, 24.628], [3.402, 4.006, 24.245], [10.402, 6.791, 19.124], [5.152, 1.343, 23.142], [4.58, 6.042, 17.174], [1.678, 4.192, 20.769], [5.478, 0.639, 17.394], [3.399, 2.754, 22.659], [7.172, 8.207, 14.502], [5.14, 1.638, 21.038], [1.655, 5.153, 24.679], [3.401, 0.228, 22.856], [8.651, 6.599, 23.159], [1.65, 2.713, 24.613], [5.12, 9.47, 20.99], [1.639, 5.653, 19.342], [8.651, 10.41, 24.676], [10.402, 5.483, 22.867], [6.969, 8.073, 20.577], [10.4, 9.263, 24.255], [8.751, 1.284, 13.645], [8.53, 4.167, 20.313], [5.151, 2.712, 24.614], [10.393, 2.758, 22.661], [8.834, 5.562, 18.784], [5.151, 5.152, 24.678], [10.398, 8.317, 20.504], [10.392, 8.01, 22.673], [8.648, 7.967, 24.634], [1.604, 9.344, 20.496], [6.9, 2.756, 22.66], [5.136, 7.911, 14.254], [8.65, 1.346, 23.145], [6.907, 3.062, 20.654], [5.153, 6.595, 23.156], [6.902, 4.005, 24.247], [1.635, 1.736, 21.025], [3.568, 2.132, 16.365], [9.818, 9.394, 18.638], [8.593, 0.337, 19.408], [3.401, 9.261, 24.251], [6.903, 5.481, 22.864], [1.652, 10.408, 24.673], [10.486, 2.94, 20.557], [5.15, 10.408, 24.674], [1.648, 7.967, 24.626], [8.653, 5.154, 24.68], [3.732, 4.185, 16.592], [3.293, 2.887, 20.487], [6.901, 9.261, 24.254], [1.638, 6.878, 21.042], [1.651, 6.596, 23.156], [6.902, 0.228, 22.86], [3.399, 8.006, 22.671], [8.691, 9.424, 20.906], [3.899, 8.136, 12.57], [0.21, 5.418, 14.538], [6.617, 2.296, 16.941], [1.578, 3.72, 16.023], [6.852, 9.603, 19.171], [9.726, 9.614, 16.432], [2.93, 0.372, 17.155], [3.92, 9.196, 16.163], [2.555, 9.472, 13.817], [5.502, 3.821, 17.899], [9.566, 2.52, 12.278], [2.796, 7.539, 16.299], [4.303, 2.87, 13.125], [5.259, 6.862, 20.898], [0.102, 4.231, 18.793], [10.172, 2.794, 17.002], [7.116, 8.023, 12.482], [1.816, 6.134, 17.278], [10.174, 1.714, 18.998], [8.164, 3.607, 17.631], [3.422, 6.806, 19.247], [6.841, 2.137, 13.844], [5.217, 0.222, 19.527], [9.352, 5.71, 16.825], [3.897, 9.48, 18.866], [8.472, 0.839, 17.246], [8.086, 10.01, 14.431], [5.036, 5.657, 19.056]]}, "structure_after_r2SCAN": {"cell_angstrom": [10.5, 10.5, 30.0], "elements": "O Si Si Si O O O Si O O O Si Si O Si O Si Si Si O Si O O Si O O O Si Si O O O O O Si O O Si O O Si O O O O Si O O Si O O O O Si O Si O O O Si Si O O Si O O O O O O O O O O O O O O O Hf O O O Hf O O O Hf O O Hf O Hf O O O O Hf O O O Hf O O Hf O O Hf Hf Hf O O O Hf O Hf O O O O O Hf Hf Hf Hf O O O Hf Hf O O Hf O O O Hf Hf Hf O Hf O O O Pa O Pa O O Pa Pa O O O O Pa O O O Pa O O O O O O Nb O O O O Nb", "tags": "0011110000011011100100011010011000111010011111001101010011111000110111101221211111121212122121112112222112212112212122121212211112221222112122211111111111111111111111111111", "positions_angstrom": [[3.377, 3.662, 5.997], [4.443, 4.417, 6.981], [7.233, 6.666, 9.166], [5.757, 3.387, 13.713], [3.012, 5.727, 14.793], [1.99, 7.362, 12.029], [4.053, 10.207, 8.446], [3.452, 9.07, 7.443], [10.32, 10.194, 5.811], [0.429, 7.787, 7.094], [9.6, 4.135, 7.309], [1.476, 10.488, 13.041], [4.806, 0.108, 9.799], [0.727, 4.237, 5.353], [1.642, 4.847, 14.508], [4.408, 1.648, 9.949], [0.727, 8.168, 11.382], [1.226, 7.245, 8.442], [0.24, 4.218, 8.427], [1.875, 3.864, 13.268], [5.361, 7.169, 6.925], [0.87, 9.965, 8.266], [9.397, 2.346, 5.32], [8.253, 8.456, 11.447], [0.305, 1.454, 10.204], [4.699, 8.564, 6.539], [8.184, 1.979, 10.159], [9.644, 3.925, 5.722], [10.428, 0.563, 8.941], [1.067, 9.744, 11.639], [9.038, 10.241, 9.149], [4.219, 6.012, 6.858], [7.773, 5.666, 7.953], [6.551, 6.678, 5.933], [2.835, 2.848, 12.469], [5.181, 4.564, 20.279], [10.096, 3.882, 9.871], [0.819, 9.331, 6.766], [5.362, 3.887, 10.692], [2.749, 7.837, 8.281], [1.814, 3.294, 6.2], [8.027, 7.9, 9.91], [0.139, 0.304, 13.93], [5.463, 3.97, 15.216], [2.831, 3.368, 10.916], [9.759, 6.546, 15.185], [6.019, 4.172, 6.588], [0.948, 5.666, 8.539], [7.882, 0.385, 10.053], [6.408, 0.05, 9.559], [9.992, 1.498, 7.687], [9.715, 7.957, 11.965], [1.41, 1.772, 5.79], [4.132, 3.224, 9.936], [2.364, 9.515, 6.315], [7.235, 5.285, 6.443], [8.357, 6.77, 14.426], [2.26, 1.355, 12.649], [0.634, 7.831, 9.82], [9.65, 2.547, 10.658], [5.89, 5.19, 11.445], [4.112, 3.984, 8.506], [5.928, 7.349, 8.453], [10.37, 1.303, 6.106], [7.034, 5.727, 10.462], [9.227, 2.584, 15.101], [1.483, 3.366, 7.798], [8.195, 10.154, 11.499], [4.406, 9.649, 11.052], [6.421, 4.604, 12.86], [4.764, 6.342, 11.69], [8.346, 4.826, 5.327], [1.637, 9.377, 16.94], [3.357, 5.88, 22.692], [10.356, 0.628, 22.688], [8.599, 2.047, 20.887], [6.856, 8.407, 22.501], [3.544, 1.847, 18.911], [3.215, 4.638, 18.566], [3.224, 8.742, 20.412], [0.082, 7.957, 15.381], [0.852, 1.296, 16.578], [6.837, 6.603, 18.742], [10.357, 4.406, 24.077], [8.146, 8.565, 16.406], [8.605, 3.112, 24.449], [8.537, 7.249, 20.811], [1.606, 1.742, 22.971], [6.837, 1.992, 19.044], [5.105, 8.364, 24.457], [3.357, 4.404, 24.074], [10.314, 7.075, 18.937], [5.108, 1.741, 22.971], [4.595, 6.354, 17.006], [1.655, 4.562, 20.584], [5.398, 0.936, 17.328], [3.355, 3.153, 22.488], [7.159, 8.305, 14.517], [5.109, 2.01, 20.86], [1.61, 5.552, 24.508], [3.356, 0.626, 22.685], [8.606, 6.998, 22.988], [1.606, 3.112, 24.442], [5.075, 9.828, 20.836], [1.604, 6.003, 19.136], [8.607, 10.808, 24.505], [10.357, 5.882, 22.696], [6.947, 8.437, 20.429], [10.355, 9.661, 24.084], [8.76, 1.366, 13.622], [8.505, 4.525, 20.115], [5.106, 3.11, 24.443], [10.349, 3.157, 22.49], [8.807, 5.807, 18.509], [5.107, 5.551, 24.507], [10.339, 8.632, 20.325], [10.347, 8.408, 22.502], [8.604, 8.365, 24.463], [1.524, 9.701, 20.339], [6.855, 3.155, 22.489], [5.094, 7.993, 14.25], [8.606, 1.745, 22.974], [6.9, 3.411, 20.475], [5.108, 6.993, 22.985], [6.858, 4.404, 24.076], [1.602, 2.11, 20.857], [3.614, 2.442, 16.184], [9.821, 9.701, 18.478], [8.569, 0.677, 19.225], [3.356, 9.66, 24.08], [6.858, 5.88, 22.693], [1.608, 10.807, 24.502], [10.459, 3.295, 20.388], [5.105, 10.807, 24.503], [1.604, 8.365, 24.455], [8.608, 5.553, 24.509], [3.771, 4.463, 16.464], [3.261, 3.255, 20.32], [6.856, 9.659, 24.083], [1.595, 7.238, 20.838], [1.606, 6.994, 22.985], [6.857, 0.627, 22.688], [3.354, 8.405, 22.5], [8.66, 9.788, 20.728], [3.958, 8.114, 12.503], [0.264, 5.628, 14.28], [6.611, 2.547, 16.765], [1.578, 4.027, 15.938], [6.805, 9.933, 19.02], [9.787, 9.754, 16.314], [2.975, 0.692, 17.028], [4.008, 9.504, 16.11], [2.573, 9.452, 13.734], [5.514, 4.063, 17.736], [9.54, 2.557, 12.243], [2.908, 7.829, 16.167], [4.348, 2.883, 13.077], [5.222, 7.218, 20.69], [0.105, 4.524, 18.616], [10.199, 3.054, 16.861], [7.071, 8.116, 12.481], [1.832, 6.449, 17.094], [10.137, 2.039, 18.859], [8.159, 3.825, 17.473], [3.388, 7.204, 19.034], [6.816, 2.165, 13.965], [5.199, 0.587, 19.395], [9.464, 5.77, 16.58], [3.804, 9.87, 18.74], [8.448, 1.075, 17.089], [8.125, 10.082, 14.403], [5.003, 6.009, 18.929]]}, "run_times": ["melt and quench of 2 cells with the learned potential PET-MAD, 64 runs (172 atoms): 2,257 to 5,533 s each on 4 vCPUs (AMD EPYC, Intel Xeon).", "r²SCAN relaxation, 128 runs (172 atoms): 308 to 2,374 s each on 16 vCPUs (AMD EPYC, Intel Xeon).", "HSE06 single point, 4 runs (172 atoms): 555 to 691 s each on 16 vCPUs (AMD EPYC)."]}